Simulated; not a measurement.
{"formula": "C13H10I2N2O", "space_group": "C2/c", "property": "band gap", "method": {"name": "HSE06, without phonons or spin–orbit coupling, but for the values that name the coupling", "program": "dft", "known_error": "In our tests on crystals of molecules or rare-gas atoms, HSE06's gap was 2 to 4.6 eV narrower than our G₀W₀'s and 3.8 narrower than one measured band gap, though 0.3 above one edge of absorption."}, "notes": ["The change that spin–orbit coupling makes to the gap is from HSE06 made self-consistent with it.", "Coordinates of k are in the reciprocal axes of the conventional cell."], "structure": {"cell": {"a": 28.947, "b": 4.618, "c": 9.639, "beta": 92.48}, "sites": [["C", "4e", 0, 0.1451, 0.25], ["C", "8f", 0.066, 0.3244, 0.4913], ["C", "8f", 0.0713, 0.1036, 0.3945], ["C", "8f", 0.1042, 0.4343, 0.5656], ["C", "8f", 0.1152, -0.0098, 0.3753], ["C", "8f", 0.1478, 0.3194, 0.5446], ["C", "8f", 0.1535, 0.0967, 0.4502], ["H", "8f", 0.0337, 0.2324, 0.7985], ["H", "8f", 0.032, 0.4075, 0.5111], ["H", "8f", 0.0998, 0.3933, 0.1402], ["H", "8f", 0.1195, 0.1824, 0.801], ["H", "8f", 0.1874, 0.0071, 0.4336], ["O", "4e", 0, 0.4135, 0.25], ["N", "8f", 0.0333, 0.016, 0.8189], ["I", "8f", 0.2057, 0.4835, 0.658]], "relaxed_in": "r²SCAN+rVV10", "starting_structure": "a measured one from the Crystallography Open Database"}, "values": {"band_gap_eV": 4.18, "gap_type": "direct", "valence_top_at": "Γ", "conduction_bottom_at": "Γ", "least_direct_gap_eV": 4.18, "band_gap_with_spin_orbit_eV": 4.15, "least_direct_gap_with_spin_orbit_eV": 4.15}, "ground_state": {"method": "r²SCAN+rVV10", "program": "dft", "energy_above_hull_meV_per_atom": 269, "band_gap_eV": 3.45, "band_gap_with_spin_orbit_eV": 3.42, "magnetic_order": "none"}, "notes_on_the_results": {"notes": ["The valence bands are as high at a point near k = (0, 0.11, 0), to within 0.01 eV.", "The remaining notes are on the crystal's structure and ground state.", "Its volume ends 6% smaller than in the measured structure from which it began. The calculation leaves out thermal and zero-point expansion."]}, "run_times": {"this_property": ["HSE06 single point with band energies, 2 runs (56 atoms, 10 k-points): 22 s (bands at 1 k-point) and 30 s (bands at 7 k-points) on 16 vCPUs (AMD EPYC).", "HSE06+SOC single point with band energies (56 atoms, 10 k-points, bands at 1 k-point): 2.4 min on 32 vCPUs (Intel Xeon).", "Together these used 91 vCPU-minutes."]}}